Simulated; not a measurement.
{"film": "amorphous InGaZnO₄ of low density (5.53 g/cm³)", "defect": "an added H₂ molecule", "method": "Plane-wave PAW DFT in our DFT code, at the one k-point (¼, ¼, ¼) and at the film's own fixed lattice. r²SCAN found the structures, with the middle of a smooth cutoff at 330 eV in the searches and then at 540 eV. HSE06, DD-PBE0 and HISS are single points at those structures, at 510 eV. DD-PBE0 has 1/ε∞ = 0.292 of exact exchange, by the film's calculated ε∞, and HISS is a double range-separated hybrid. An even number of electrons was relaxed without spin, and then tested for a lower magnetic state in r²SCAN, but in the hybrids only at saddles with a narrow gap. \"HSE06, relaxed\" is no single point, but has each structure converged again in HSE06. At each charge DFT relaxed starting structures about the site, and for a full shell that stayed there a learned potential proposed more. The lowest form at the site was taken, which needn't be the lowest in the cell. Where hops were searched, it then settled, step by step, into any lower minimum that it reaches with its electrons kept, either over less than 0.2 eV or, if that minimum is no hop away, by a way no higher than its lowest hop. Values are for the settled form unless they say otherwise. Only intact H₂ was searched, and a split pair may lie lower. Its turning is treated as a harmonic vibration, which is crude in a wide void. A formation energy has the Fermi level at the conduction edge, counts O from ½O₂ and H from ½H₂ at rest, and has Kumagai and Oba's correction for a charge's images. A level (q/q′) is the Fermi level at which those charges tie. Levels are counted from the same method's conduction edge in the perfect cell, with its atoms at rest, so a negative one is in the gap and a positive one in the band. A hop moves an O or H by over 1.5 Å to another site, or changes what an H is bonded to. It keeps any trapped electrons at every minimum and saddle on its way, and in r²SCAN has a barrier back of at least 0.15 eV. Its barrier is r²SCAN's highest saddle over the start, with no zero-point energy or correction for images. Where it has several, those within 0.1 eV of that one were tested too, and some lower ones, as where its prefactor is large. Its rate adds the waiting time over any of them that lengthens the wait by a quarter or more in some method. An untested one may still be the slowest. A rate is along that one way, and counts no time in any minimum but the start. A hop's end may fall further. A single hop may be undone, so these aren't the activation energies of diffusion. Rates are from harmonic transition-state theory with quantum modes and no thermal expansion, times Skodje and Truhlar's tunnelling factor for a parabolic barrier. A prefactor is one saddle's rate divided by exp(−barrier/kT), so it includes the zero-point energy, which the barrier leaves out. Every method's rate has r²SCAN's prefactor, in which any other mode within 15 cm⁻¹ of zero counts as 15. A site that has no such form, as one that traps nothing, has no value. A hop is a site's lowest of its sort in r²SCAN, even where the defect would sooner ionise. A site has no value where none of that sort was converged, and may have none where its search suggests a lower one, so those that have one needn't be typical. Nor has it one in a method in which the hop is shallow, with a filled level at its start or a counted saddle over the conduction edge or within 0.3 eV of it. Two sites of a cell that give the same values, as where they lead to one form, count once. Each quantity is over the sites that have it in all the methods shown, and a method that lacks over a fifth of its sites isn't shown. Sites are grouped by the metals about the vacant site, the hydroxyl's O or the hydride, and for a level about the O that was taken out.", "film's_making": "The film is modelled by 8 cubic, periodic and stoichiometric cells of 168 atoms, with no surface and no hydrogen of their own. A learned potential cooled each from a melt, at 10 K/ps from 1,900 to 700 K, in a swollen box that it then released, which left it less dense, with wider voids. r²SCAN relaxed the cells to zero pressure, though a cube keeps a shear stress of about 1 GPa, and aged them: it put a vacancy (neutral, and +2) or a proton at each O, or a hydride beside each metal atom, relaxed, undid that and relaxed again, and kept any form that was over 0.04 eV lower with no O–O or metal–metal bond. A wider search can still find lower ones. A sputtered or ALD film isn't made so, and its structure may differ.", "known_errors": {"levels": "At 34 sites r²SCAN's search was repeated with twice the effort and another seed. Of their 60 forms, 49 kept their energy within 0.05 eV. Seven came out lower, by up to 0.4 eV (about 30% of r²SCAN's gap), and four higher, by up to 0.75. Forms in five compositions were relaxed again in cells eight times as large, in r²SCAN at the lower cutoff and with no new search. Some bare vacancies then gave their electrons to the band, and fell by 0.4 to 1.5 eV (30% of r²SCAN's gap or more), so the small cell can hold forms that a film wouldn't. They were all three neutral ones whose filled level lay within 0.3 eV of the conduction edge, three of 13 from there to 0.7, and seven of nine at +1 within 0.6, but none of 13 deeper forms. With electrons kept at the defect, 39 levels moved by 0.05 eV (root mean square; 4% of that gap), and 81 formation energies by 0.06, but 20 others, in which more than five atoms move over 0.5 Å, by 0.18 (15%). At the same structures, 16 r²SCAN levels differed in VASP by 0.04 eV, and 40 formation energies by 0.07 (root mean squares; 3 and 5% of the gap). From each method's conduction edge, 29 levels lay on average 0.57 eV higher in r²SCAN than in the RPA with G₀W₀'s edge, and 0.40 higher in HSE06 (19 and 14% of G₀W₀'s gap). DD-PBE0's and HISS's differed from the RPA's by 2 and 5% of it (root mean squares), though their gaps are 17% wider.", "hops": "At 34 sites r²SCAN's search was repeated with twice the effort and another seed. Of their 50 lowest barriers, 37 stayed within 0.05 eV. The rest moved by a median of 24%, and three several-fold, mostly as the defect began in another form. At the full cutoff and with opposite finite differences, 12 hops' r²SCAN prefactors moved by 0.08 of a decade (root mean square; 20%), but the harmonic approximation itself wasn't tested. Converged again in cells eight times as large, in r²SCAN at the lower cutoff, 61 barriers moved by 0.10 eV (root mean square; 12% of their mean), and most where the defect rearranges the film widely. Nine more had saddles whose filled level lay over r²SCAN's conduction edge or within 0.3 eV of it, and at least four of those ionised. Even with their electrons kept at the defect, the nine fell by 25% on average (17% in HSE06 at those structures), and two by over 75%. At the same structures, 31 r²SCAN barriers differed in VASP by 0.05 eV (root mean square; 6%). Against the RPA at the same structures, 36 barriers of defects with H were on average 12% lower in r²SCAN, and 7 to 8% in HSE06 and DD-PBE0, while HISS's scattered by 12%. For 24 of bare vacancies, the root mean square difference was 5% in HSE06 and DD-PBE0, 10% in r²SCAN and 14% in HISS."}, "lab_check": {"levels": "We found no measured energy of H₂ in such a film, so that is unchecked. In crystalline ZnO, r²SCAN's harmonic H–H stretch was 1.4% under the one that measured lines imply.", "hops": "We found no measured barrier or rate that is known to be this defect's, so these values are unchecked. Models of films' anneals and transistors' drift that were built on like calculations have missed their tests against measurements."}, "density_g/cm³": 5.53, "sites": "8 in 8 cells, each chosen beside its cell's widest void", "mean_gap_eV": {"r²SCAN": 1.37, "HSE06": 2.52, "DD-PBE0": 3.63, "HISS": 3.42, "HSE06, relaxed": 2.6}, "the formation energy at charge 0, where H₂ stays whole, in eV": {"sites": 6, "mean": {"r²SCAN": -0.03, "HSE06": 0.05, "DD-PBE0": 0.04, "HISS": 0.01, "HSE06, relaxed": 0.05}, "standard_deviation": {"r²SCAN": 0.05, "HSE06": 0.06, "DD-PBE0": 0.05, "HISS": 0.05, "HSE06, relaxed": 0.06}, "least": {"r²SCAN": -0.1, "HSE06": -0.03, "DD-PBE0": -0.03, "HISS": -0.05, "HSE06, relaxed": -0.03}, "most": {"r²SCAN": 0.02, "HSE06": 0.11, "DD-PBE0": 0.1, "HISS": 0.07, "HSE06, relaxed": 0.12}}, "the barrier of the lowest hop found at charge 0 (H₂ moves to another place), in eV": {"sites": 6, "mean": {"r²SCAN": 0.57, "HSE06": 0.6, "DD-PBE0": 0.6, "HISS": 0.61, "HSE06, relaxed": 0.6}, "standard_deviation": {"r²SCAN": 0.23, "HSE06": 0.26, "DD-PBE0": 0.28, "HISS": 0.3, "HSE06, relaxed": 0.26}, "least": {"r²SCAN": 0.31, "HSE06": 0.3, "DD-PBE0": 0.3, "HISS": 0.3, "HSE06, relaxed": 0.3}, "most": {"r²SCAN": 0.85, "HSE06": 0.96, "DD-PBE0": 0.99, "HISS": 1.06, "HSE06, relaxed": 0.96}}, "log10 of the rate per second of the lowest hop found at charge 0 (H₂ moves to another place), at 100 °C": {"sites": 6, "mean": {"r²SCAN": 3.8, "HSE06": 3.4, "DD-PBE0": 3.5, "HISS": 3.3, "HSE06, relaxed": 3.4}, "standard_deviation": {"r²SCAN": 3.1, "HSE06": 3.6, "DD-PBE0": 3.7, "HISS": 4.0, "HSE06, relaxed": 3.6}}, "log10 of the rate per second of the lowest hop found at charge 0 (H₂ moves to another place), at 250 °C": {"sites": 6, "mean": {"r²SCAN": 6.1, "HSE06": 5.8, "DD-PBE0": 5.9, "HISS": 5.8, "HSE06, relaxed": 5.8}, "standard_deviation": {"r²SCAN": 2.3, "HSE06": 2.6, "DD-PBE0": 2.6, "HISS": 2.9, "HSE06, relaxed": 2.6}}, "log10 of the rate per second of the lowest hop found at charge 0 (H₂ moves to another place), at 400 °C": {"sites": 6, "mean": {"r²SCAN": 7.4, "HSE06": 7.2, "DD-PBE0": 7.2, "HISS": 7.1, "HSE06, relaxed": 7.1}, "standard_deviation": {"r²SCAN": 1.8, "HSE06": 2.0, "DD-PBE0": 2.1, "HISS": 2.2, "HSE06, relaxed": 2.0}}, "the barrier of the lowest hop found at charge 0 (from H₂ to one H on metal and a hydroxyl), in eV": {"sites": 6, "mean": {"r²SCAN": 0.69, "HSE06": 0.71, "DD-PBE0": 0.72, "HISS": 0.78, "HSE06, relaxed": 0.71}, "standard_deviation": {"r²SCAN": 0.25, "HSE06": 0.24, "DD-PBE0": 0.23, "HISS": 0.23, "HSE06, relaxed": 0.23}, "least": {"r²SCAN": 0.36, "HSE06": 0.34, "DD-PBE0": 0.35, "HISS": 0.36, "HSE06, relaxed": 0.35}, "most": {"r²SCAN": 0.93, "HSE06": 0.93, "DD-PBE0": 0.94, "HISS": 1.01, "HSE06, relaxed": 0.92}}, "log10 of the rate per second of the lowest hop found at charge 0 (from H₂ to one H on metal and a hydroxyl), at 100 °C": {"sites": 6, "mean": {"r²SCAN": 3.2, "HSE06": 2.9, "DD-PBE0": 2.7, "HISS": 1.9, "HSE06, relaxed": 2.9}, "standard_deviation": {"r²SCAN": 3.7, "HSE06": 3.6, "DD-PBE0": 3.5, "HISS": 3.4, "HSE06, relaxed": 3.5}}, "log10 of the rate per second of the lowest hop found at charge 0 (from H₂ to one H on metal and a hydroxyl), at 250 °C": {"sites": 6, "mean": {"r²SCAN": 5.5, "HSE06": 5.3, "DD-PBE0": 5.2, "HISS": 4.6, "HSE06, relaxed": 5.3}, "standard_deviation": {"r²SCAN": 2.7, "HSE06": 2.6, "DD-PBE0": 2.5, "HISS": 2.4, "HSE06, relaxed": 2.6}}, "log10 of the rate per second of the lowest hop found at charge 0 (from H₂ to one H on metal and a hydroxyl), at 400 °C": {"sites": 6, "mean": {"r²SCAN": 6.8, "HSE06": 6.6, "DD-PBE0": 6.5, "HISS": 6.1, "HSE06, relaxed": 6.6}, "standard_deviation": {"r²SCAN": 2.1, "HSE06": 2.1, "DD-PBE0": 2.0, "HISS": 1.9, "HSE06, relaxed": 2.0}}}